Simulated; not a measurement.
{"formula": "CdZnGa4S8", "space_group": "P-4", "property": "relaxed structure and formation energy", "method": {"name": "r²SCAN", "program": "dft", "known_error": "On compounds other than oxides and halides in our tests, it missed measured formation enthalpies by 0.06 eV per atom and volumes by 1.6% on average. Its competing phases and elements may have used any of our builds. Put on one zero, their energies agreed within 0.13 meV per atom in nine of ten, but about one magnetic run in fifty ended in another state."}, "notes": ["A learned potential took the relaxation's first steps, and DFT finished it. No distortion of lower symmetry was looked for, except any that an order of spins or orbitals brings, so the crystal may be unstable against one.", "The hull is built from a list of measured and predicted phases of these elements, in the same method. Most of those were relaxed by a learned potential and then loosely by DFT, which in a few left the potential's cell as it was.", "A label such as Ga1 counts that element's sites, in the structure's order.", "Our list of phases has no other structure of this formula, so none was compared.", "The relaxed crystal is itself among the listed phases, one from the Materials Project.", "The gap in r²SCAN is typically 20 to 30% too narrow, by our tests."], "structure": {"cell": {"a": 5.443, "c": 10.344}, "sites": [["Cd", "1a", 0, 0, 0], ["Zn", "1d", 0.5, 0.5, 0.5], ["Ga", "1b", 0, 0, 0.5], ["Ga", "1c", 0.5, 0.5, 0], ["Ga", "2g", 0, 0.5, 0.2545], ["S", "4h", 0.2443, 0.2434, 0.3729], ["S", "4h", 0.2665, 0.2701, 0.8617]], "relaxed_in": "r²SCAN", "before_relaxation": {"source": "a calculated one from the Materials Project", "space_group": "P-4", "cell": {"a": 5.511, "c": 10.412}, "sites": [["Cd", "1a", 0, 0, 0], ["Zn", "1d", 0.5, 0.5, 0.5], ["Ga", "1b", 0, 0, 0.5], ["Ga", "1c", 0.5, 0.5, 0], ["Ga", "2g", 0, 0.5, 0.2536], ["S", "4h", 0.2437, 0.2449, 0.3725], ["S", "4h", 0.2671, 0.2688, 0.8624]]}}, "values": {"formation_energy_eV_per_atom": -0.861, "energy_above_hull_meV_per_atom": 7, "cohesive_energy_eV_per_atom": 3.54, "band_gap_eV": 2.8, "gap_is_direct": true, "least_direct_gap_eV": 2.8, "density_g_per_cm3": 3.86, "volume_Å3_per_atom": 21.89, "magnetic_order": "none", "dimensions_of_bonding": 3, "is_polar": false, "nearest_neighbours_Å": {"Ga–S": 2.28, "Zn–S": 2.37, "Cd–S": 2.51}, "neighbours": {"Cd": "4 S at 2.51 Å [CdS₄ tetrahedron]", "Zn": "4 S at 2.37 Å [ZnS₄ tetrahedron]", "Ga1, Ga2 and Ga3": "4 S at 2.28 to 2.29 Å [GaS₄ tetrahedron, angles 103 to 117°]", "S1": "2 Ga at 2.28 and 2.29 Å and 1 Zn at 2.37 Å", "S2": "2 Ga at 2.28 and 2.29 Å and 1 Cd at 2.51 Å"}, "shortest_distances_of_other_pairs_Å": {"Zn–Ga": 3.72, "Ga–Ga": 3.72, "Cd–Ga": 3.79}, "lowest_mixture_of_other_formulas": [{"formula": "CdGa2S4", "space_group": "I-4", "share_of_atoms": 0.5, "formation_energy_eV_per_atom": -0.846, "structure_is_from": "the Materials Project"}, {"formula": "ZnGa2S4", "space_group": "I-4", "share_of_atoms": 0.5, "formation_energy_eV_per_atom": -0.891, "structure_is_from": "the Materials Project"}], "energy_above_that_mixture_meV_per_atom": 7}, "notes_on_the_results": {"notes": ["Through its 4 S, Cd shares corners with 8 Ga. Through its 4 S, Zn shares corners with 8 Ga. Through its 4 S, Ga1 shares corners with 4 Zn and 4 Ga (Ga–S–Ga 109°). Through its 4 S, Ga2 shares corners with 4 Cd and 4 Ga (Ga–S–Ga 112°). Through its 4 S, Ga3 shares corners with 2 Cd, 2 Zn and 4 Ga (Ga–S–Ga 109 to 112°).", "The formation energy is relative to hcp Cd, hcp Zn, α-Ga and orthorhombic S₈.", "No moments survive from a start with parallel spins.", "The band gap is direct, at Γ."]}, "run_times": {"relaxation_and_ground_state": ["The learned potential PET-MAD, first guess at the structure, which DFT may not use (14 atoms): 11 s on 4 vCPUs (AMD EPYC).", "r²SCAN single point, 2 runs (14 atoms): 9 s (36 k-points, spin-polarised) and 15 s (128 k-points) on 4 vCPUs (AMD EPYC).", "r²SCAN relaxation (14 atoms, 36 k-points, 4 steps): 11 s on 4 vCPUs (AMD EPYC).", "r²SCAN single point with band energies (14 atoms, 36 k-points, bands at 50 k-points): 9 s on 16 vCPUs (AMD EPYC).", "r²SCAN single point with band energies (14 atoms, 36 k-points, bands at 3 k-points): 7 s on 4 vCPUs (AMD EPYC).", "Together these used 5.9 vCPU-minutes."]}}